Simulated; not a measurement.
{"formula": "Sr2BiScO6", "space_group": "P2_1/c", "property": "point defect", "of": {"defect": "Li on Sr's site"}, "method": {"name": "DD-RSH-CAM supercell at one k-point, with the atoms held where r²SCAN left them after a search in PBEsol, and corrected for its size", "program": "VASP 6.6.1, with our DFT code for the band gap and the permittivities, and pydefect 0.10.1 for the correction", "known_error": "Four deep acceptors' levels were 0.4 to 1.2 eV deeper than measured."}, "notes": ["Charges from +3 to −1 were calculated, in a supercell of 80 atoms whose images lie 11.6 Å apart. There, at one mean-value k-point, away from Γ, VASP relaxed twelve defect structures with PBEsol, and then, with r²SCAN, the best at each charge that the defect held. A relaxation stops, often at its first step in the second functional, once it is predicted to gain under 4 meV more in the first or 8 meV in the second, and that gain is counted. One that runs out of steps may have up to 50 meV left. The size correction (after Kumagai and Oba) uses a static permittivity of 19 to 22 by axis.", "In our tests on nine oxides of Zn, Cd or main-group metals, DD-RSH-CAM's gap was always wider than the measured one, by 0.7 eV on average. So this gap may be too wide, and levels may lie nearer one edge or both than is given.", "The remaining notes are on the crystal's structure and ground state.", "The gap in r²SCAN is typically 20 to 30% too narrow, by our tests."], "caution": "Some of these results are doubtful; see the notes after them.", "structure": {"cell": {"a": 5.784, "b": 5.827, "c": 10.031, "beta": 125.2}, "sites": [["Sr", "4e", 0.2572, 0.0334, 0.7501], ["Bi", "2a", 0, 0, 0], ["Sc", "2d", 0.5, 0, 0.5], ["O", "4e", 0.1758, 0.0187, 0.2499], ["O", "4e", 0.2512, 0.7135, 0.0391], ["O", "4e", 0.3257, 0.2134, 0.0391]], "relaxed_in": "r²SCAN", "starting_structure": "a calculated one from the Alexandria database"}, "values": {"host_band_gap_eV": 5.01, "stable_charges": [2, 1, -1], "further_charges_may_be_stable": true, "transition_levels": [{"charges": "+2/+1", "above_valence_band_eV": 1.66, "below_conduction_band_eV": 3.35}, {"charges": "+1/-1", "above_valence_band_eV": 1.87, "below_conduction_band_eV": 3.14}]}, "ground_state": {"method": "r²SCAN", "program": "our DFT code", "energy_above_hull_meV_per_atom": 0, "magnetic_order": "none"}, "notes_on_the_results": {"notes": ["VASP then ran DD-RSH-CAM on five of the defect's structures and on the perfect cell, with the atoms held. Those are the states that were stable in r²SCAN or might become so, and the hybrid hasn't tested any other charge. The valence-band top is the perfect cell's highest level, moved by r²SCAN's step from its k-point to the true top, and the gap of 5.0 eV is DD-RSH-CAM's by our DFT code. These values leave out spin–orbit coupling, which widens the ground state's gap by 0.04 eV. DD-RSH-CAM's share of exact exchange falls from 100% at short range to 23% at long range, which is the inverse of the crystal's electronic permittivity, and is half way between at 0.3 Å.", "As the Fermi level rises through the gap, the defect's charge goes from +2 to +1, then −1. (+2/+1) lies 1.66 eV above the valence-band top and 3.35 eV below the conduction-band bottom. (+1/−1) lies 1.87 eV above the valence-band top and 3.14 eV below the conduction-band bottom. It takes more than one electron at once, but there the charge 0 lies 0.05 eV higher, so near that a negative U isn't shown.", "Counting from the valence-band top, the study from r²SCAN's energies, in HSE06's gap of 3.7 eV, has (+2/+1) at 0.79 eV; (+1/−1) at 0.86 eV. That puts (+2/+1) 2.91 eV and (+1/−1) 2.85 eV below HSE06's conduction-band bottom.", "At a charge of −1, it has 4 O at 2.11 to 2.24 Å, where Sr had 8 O at 2.52 to 2.89 Å, and lies 1.0 Å off the site. At a charge of +1, it has 4 O at 2.00 to 2.89 Å, where Sr had 8 O at 2.52 to 2.89 Å, and lies 0.7 Å off the site, and one O atom has moved 1.4 Å off its site. At a charge of +2, with one unpaired electron and 68% of the atoms' spin on one O, it has 3 O at 1.98 to 2.22 Å, where Sr had 8 O at 2.52 to 2.89 Å, and lies 0.9 Å off the site, and one O atom has moved 1.5 Å off its site.", "At a charge of +2, DD-RSH-CAM leaves a force of 3.5 eV/Å, net of any in the perfect cell, on an atom, so that state might gain up to some tenths of an eV by relaxing.", "Places off the site weren't searched at a charge of −1, and so small an ion may lie lower at one. This Li has no valence electron left to give once the defect's charge is −1, so at +1 the further holes are on the host's atoms, some of which may have formed a new bond. Only the nearest neighbours are listed, so longer bonds may be left out."]}, "run_times": {"this_property": ["Our DFT code, r²SCAN DFPT permittivity and Born charges with their ground state (20 atoms, 60 k-points, 144-point k-mesh for the field's response in a reduced basis): 3.9 min on 16 vCPUs (Intel Xeon).", "Our DFT code, RPA@r²SCAN dielectric matrix at one q-point with its ground state (20 atoms, 2 k-points, 1,152 empty bands, 150 eV screening cutoff): 18 s on 16 vCPUs (AMD EPYC).", "Our DFT code, DD-RSH-CAM single point (20 atoms, 36 k-points): 54 s on 16 vCPUs (AMD EPYC).", "Our DFT code, DD-RSH-CAM's screened stand-in single point with band energies (20 atoms, 36 k-points, bands at 5 k-points): 2.0 min on 16 vCPUs (AMD EPYC).", "Our DFT code, r²SCAN single point (20 atoms, 36 k-points): 10 s on 4 vCPUs (Intel Xeon).", "Our DFT code, HSE06 single point with band energies (20 atoms, 36 k-points, bands at 5 k-points): 91 s on 16 vCPUs (Intel Xeon).", "Our DFT code, r²SCAN single point with band energies (20 atoms, 64 k-points, bands at 4 k-points): 52 s on 4 vCPUs (Intel Xeon).", "Our DFT code, r²SCAN DFPT Γ-point phonons, permittivity and Born charges with their ground state (20 atoms, 60 k-points, 144-point k-mesh for the field's response in a reduced basis): 12 min on 16 vCPUs (Intel Xeon).", "pydefect, finite-size charge corrections, 25 runs: 2 to 4 s each on 4 vCPUs (AMD EPYC), summing to 56 s.", "Its runs, timed or not, include those on the perfect crystal, and the semilocal search for the defect's structures."]}}